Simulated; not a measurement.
{"formula": "CuInS2", "space_group": "I-42d", "property": "point defect", "of": {"defect": "interstitial H"}, "method": {"name": "HSE06 supercell at one k-point, with the atoms held where r²SCAN left them after a search in PBEsol, and corrected for its size", "program": "VASP 6.6.1, with our DFT code for the band gap and the permittivities, and pydefect 0.10.1 for the correction", "known_error": "Hydrogen's levels were 0.09 eV from measured ones on average in eight semiconductors."}, "notes": ["Only its likeliest places were calculated, so a lower one may have been missed. Only the nearest neighbours are listed, so longer bonds may be left out.", "A shallow level's depth isn't the hybrid's own, since the model takes its mass and permittivity from the study in r²SCAN.", "The remaining notes are on the crystal's structure and ground state.", "r²SCAN puts Cu's and Ag's filled d levels too high, so such a compound's gap is typically 0.6 to 1.1 eV too narrow, and can close."], "caution": "Some of these results are doubtful; see the notes after them.", "values": {"host_band_gap_eV": 1.19, "stable_charges": [1, 0], "transition_levels": [{"charges": "+1/0", "above_valence_band_eV": 1.18, "below_conduction_band_eV": 0.01, "kind": "shallow donor"}]}, "structure": {"cell": {"a": 5.522, "c": 11.131}, "sites": [["Cu", "4a", 0, 0, 0], ["In", "4b", 0, 0, 0.5], ["S", "8d", 0.2217, 0.25, 0.125]], "relaxed_in": "r²SCAN", "starting_structure": "a measured one from the Crystallography Open Database"}, "ground_state": {"method": "r²SCAN", "program": "our DFT code", "energy_above_hull_meV_per_atom": 0, "magnetic_order": "none"}, "notes_on_the_results": {"notes": ["Charges from +1 to −1 were calculated, in a supercell of 48 atoms whose images lie 10.4 Å apart. There, at one mean-value k-point, away from Γ, VASP relaxed ten defect structures with PBEsol, and then, with r²SCAN, the best at each charge that the defect held. A relaxation stops, often at its first step in the second functional, once it is predicted to gain under 4 meV more in the first or 8 meV in the second, and that gain is counted. One that runs out of steps may have up to 50 meV left. The size correction (after Kumagai and Oba) uses a static permittivity of 11.0 to 11.5 by axis, from our DFT code's perturbation theory with r²SCAN. That functional gives this crystal a direct gap of only 0.36 eV, so the permittivity is a rough one, from a coarse k-mesh that avoids the points of high symmetry.", "VASP then ran HSE06 on three of the defect's structures and on the perfect cell, with the atoms held. Those are the states that were stable in r²SCAN or might become so, and the hybrid hasn't tested any other charge. The valence-band top is the perfect cell's highest level, moved by r²SCAN's step from its k-point to the true top, and the gap of 1.2 eV is HSE06's by our DFT code.", "As the Fermi level rises through the gap, the defect's charge goes from +1 to 0. (+1/0) is shallow: no deeper state of its electron was found, and a hydrogen-like model with a calculated band mass of 0.12 free-electron masses binds it by roughly 0.013 eV. No negative state was found to be stable in the gap (though −1 misses by only 0.02 eV).", "Counting from the valence-band top, the study from r²SCAN's energies, in the same gap, has (+1/−1) at 1.13 eV.", "At a charge of +1, it has 1 S at 1.40 Å."]}, "run_times": {"this_property": ["Our DFT code, r²SCAN single point (8 atoms, 75 k-points): 6 s on 4 vCPUs (AMD EPYC).", "Our DFT code, HSE06 single point (8 atoms, 5×5×5 k-mesh): 32 s on 16 vCPUs (AMD EPYC).", "Our DFT code, r²SCAN single point with band energies (8 atoms, 147 k-points, bands at 4 k-points): 9 s on 4 vCPUs (AMD EPYC).", "Our DFT code, r²SCAN DFPT permittivity and Born charges with their ground state (8 atoms, 75 k-points): 8.7 min on 4 vCPUs (AMD EPYC).", "Our DFT code, r²SCAN DFPT Γ-point phonons with their ground state (8 atoms, 75 k-points): 4.8 min on 16 vCPUs (AMD EPYC).", "pydefect, finite-size charge corrections, 12 runs: 2 to 3 s each on 4 vCPUs, summing to 25 s.", "Its runs, timed or not, include those on the perfect crystal, and the semilocal search for the defect's structures."]}}